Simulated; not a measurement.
{"formula": "HgI2Cl", "space_group": "P1", "property": "Bader charges", "method": {"name": "r²SCAN+rVV10, with Bader's analysis of the density", "program": "our DFT code", "known_error": "In our tests on over 100 crystals, our DFT code's and VASP's mean charges of an element differed by 0.01 e in the median, and by about 0.3 e at most, in perchlorates, where our DFT code's match a calculation with all the electrons."}, "notes": ["Sites are numbered by element in the order of the structure's list, and are given only where an element's atoms differ by 0.05 e or more.", "A Bader charge is not an oxidation state: in a salt it's usually smaller, and in an alloy it also counts how the atoms share the space.", "Our own script averages the atoms' charges, and gives any maximum of the density on a bond between two like atoms of a non-metal or metalloid to those atoms.", "The values leave out spin–orbit coupling.", "The remaining notes are on the crystal's structure and ground state.", "In a crystal of molecules, the gap in r²SCAN+rVV10 was typically 35 to 45% narrower than by G₀W₀ in our tests.", "With spin–orbit coupling a gap in r²SCAN+rVV10 is usually too narrow, so it needn't be nearer the real one than the gap without."], "caution": "The crystal's structure or ground state is in some doubt; see the notes after the results.", "structure": {"cell": {"a": 6.689, "b": 7.093, "c": 7.274, "alpha": 64.09, "beta": 73.97, "gamma": 69.17}, "sites": [["Hg", "1a", 0, 0, 0], ["Hg", "1a", 0.3905, 0.4131, 0.8241], ["I", "1a", 0.3678, 0.8289, 0.613], ["I", "1a", 0.5077, 0.3645, 0.3336], ["I", "1a", 0.9307, 0.4178, 0.7835], ["I", "1a", 0.9012, 0.0854, 0.4526], ["Cl", "1a", 0.0386, 0.6274, 0.1833], ["Cl", "1a", 0.4895, 0.0326, 1.0077]], "relaxed_in": "r²SCAN+rVV10", "starting_structure": "a calculated one from the Alexandria database"}, "values": {"mean_charges_e": {"Hg": 0.63, "I": -0.08, "Cl": -0.48}, "charges_of_unlike_sites_e": {"I1": -0.11, "I2": -0.05, "I3": -0.15, "I4": 0.0}, "mean_basin_volumes_Å3": {"Hg": 25.3, "I": 42.9, "Cl": 32.4}}, "ground_state": {"method": "r²SCAN+rVV10", "program": "our DFT code", "energy_above_hull_meV_per_atom": 28, "magnetic_order": "none"}, "notes_on_the_results": {"notes": ["The remaining notes are on the crystal's structure and ground state.", "The crystal's relaxation moved far from the starting structure."]}, "run_times": {"this_property": ["Our DFT code, r²SCAN+rVV10 single point with Bader charges (8 atoms, 150 k-points): 31 s on 16 vCPUs (Intel Xeon)."]}}